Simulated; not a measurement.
{"property": "migration barrier, by several methods", "host": "HfSiO4", "host_structure": "zircon-type", "defect": "interstitial P", "charge": 5, "unpaired_electrons": 0, "definition": "The highest point of the lowest path that was found on which the guest can travel without end in at least one direction, counted from the defect's lowest form (a form is a relaxed local minimum), at a fixed charge and spin. As for diffusion in equilibrium, the path needn't pass through that form, though a guest that starts there has to get out of it first. The guest may take a host atom's site while that atom stays beside it (within 3.3 Å for the lowest form, unless the path has a lower one, and about 4.7 Å on the way, or 0.3 Å more in the larger cell). It leaves out the energy to form the defect, and any trapping at others. That path is r²SCAN's, for travel along [0 0 1]. A rough first look in r²SCAN tried the charges +5, +3, +1 and −1. This one was taken as the lowest of those over part of the gap. It needn't be the stable one at a given Fermi level.", "in_every_method": "The structures are r²SCAN's, in fixed supercells on the host's r²SCAN lattice, and the other methods' values are at those. A method shares the doubts of those that it builds on. There is no zero-point, thermal or spin–orbit term, and the two functionals have no added dispersion term. The values are for supercells with no spin polarisation, and a state with opposite moments on two parts of the defect can be lower. A charged cell has a uniform background, and no correction, which would nearly cancel in a barrier.", "check_against_measurements": "The only measured barriers of interstitials in oxides were of H, Li and He in TiO₂, SnO₂ and In₂O₃. The methods agreed far better with each other than with those. The search can miss a lower form or path, which no later method would mend, and a measured barrier can include trapping or be along a harder direction.", "methods": [{"method": "r²SCAN", "program": "dft", "how": "Plane-wave PAW DFT, on the host's r²SCAN lattice, with the supercell fixed and all atoms free. Forms were relaxed from many starts and joined by climbing-image elastic bands, in r²SCAN at 420 eV, in 96 sites with one mean-value k-point. The search then went on from its low forms and hops in 324 sites with the Γ point. In all it took 166 relaxations and 149 bands in r²SCAN. r²SCAN's barrier is from single points on the deciding structures, at 520 eV with one mean-value k-point. Those runs were made earlier, and aren't among the times below.", "known_error": "It missed 5 measured barriers in oxides by 0.42 eV on average (at worst 1.16 too low).", "doubts": ["Some of these results are doubtful; see the notes after them."], "barrier_eV": 1.45, "notes_on_the_results": {"doubts": ["r²SCAN's barrier changed by -0.31 eV from the smaller supercell to the larger, so it may not be converged in the cell's size.", "In r²SCAN a form with the displaced host atom further from the guest, or the host further rearranged, lies up to 0.6 eV below the lowest compact form. It isn't the zero here, so the barrier may be too low by that much, or the defect may break up before it travels."]}}, {"method": "HSE06", "program": "dft", "how": "r²SCAN's value, plus the change from r²SCAN to HSE06 in self-consistent single points, in 96 sites at 520 eV with one mean-value k-point.", "known_error": "It missed 5 measured barriers in oxides by 0.44 eV on average (at worst 1.17 too low).", "doubts": ["Some of these results are doubtful; see the notes after them."], "barrier_eV": 1.42, "notes_on_the_results": {"doubts": ["r²SCAN's value in the smaller cell, where this and the later corrections are taken, differs from the larger cell's by 0.31 eV."]}}, {"method": "RPA+ on r²SCAN's orbitals", "program": "dft", "how": "r²SCAN's value, plus the change from r²SCAN to exact exchange with random-phase correlation and a local short-range correction, evaluated once on r²SCAN's orbitals. That is for the whole cell of 96 sites at 500 eV, without the cores' correlation, at the one k-point (½, ½, 0).", "known_error": "It missed 5 measured barriers in oxides by 0.47 eV on average (at worst 1.16 too low). Another k-point moved its change by up to 0.24 eV in a test with a small gap, and by 0.03 or less in four others.", "barrier_eV": 1.45, "each_run_with_its_scf": ["28.4 minutes on 32 vCPUs, with 28 GiB", "29.6 minutes on 32 vCPUs, with 28 GiB"]}, {"method": "RPA+ on HSE06's orbitals", "program": "dft", "how": "HSE06's value, plus the change from HSE06 to exact exchange with random-phase correlation and a local short-range correction, evaluated once on HSE06's orbitals. That is for the whole cell of 96 sites at 500 eV, without the cores' correlation, at the one k-point (½, ½, 0).", "known_error": "It missed 5 measured barriers in oxides by 0.47 eV on average (at worst 1.16 too low). Other k-points moved its change by up to 0.05 eV in five hops in Si and Ge.", "barrier_eV": 1.47, "each_run_with_its_scf": ["37.3 minutes on 32 vCPUs, with 42 GiB", "40.0 minutes on 32 vCPUs, with 42 GiB"]}, {"method": "CCSD(T) embedded in RPA+", "program": "dft", "how": "The value in RPA+ on HSE06's orbitals, plus the change when coupled cluster with singles, doubles and perturbative triples replaces it for 64 electrons on and around 1 P, 8 O and 2 Si, in the same cell and at the same k-point. It keeps about 8 to 11 virtual natural orbitals for each occupied one, with an MP2 correction for more. The rest of the crystal stays in RPA+.", "known_error": "It missed 5 measured barriers in oxides by 0.46 eV on average (at worst 1.13 too low). A larger region or more virtual orbitals moved it by up to 0.03 eV in five simple closed-shell hops.", "barrier_eV": 1.49, "each_run_with_its_scf_and_rpa": ["92.8 minutes on 32 vCPUs, with 42 GiB", "100.6 minutes on 32 vCPUs, with 42 GiB"]}], "warnings_in_those_runs": {"correlation_precision": "With these settings, the correlated method runs partly below double precision."}, "structures": {"about": "r²SCAN's places in the smaller cell, in Å, of the atoms near the change, at the minimum and then at the saddle, where like atoms are paired by nearness. The saddle needn't lie beside the minimum, so the arrows needn't show a single hop, and an atom's periodic image may be nearer to the guest than the place that is shown. A star marks CCSD(T)'s region.", "unit_cell_ang": [[6.582, 0.0, 0.0], [0.0, 6.582, 0.0], [0.0, 0.0, 5.971]], "supercell_ang": [[-6.582, 6.582, 5.971], [6.582, -6.582, 5.971], [6.582, 6.582, -5.971]], "atoms": ["P* 0.00 0.00 0.00 → -0.11 -0.20 0.31", "O* -0.72 -1.47 2.59 → -0.50 -1.26 1.98", "O* -2.06 -3.37 4.08 → -1.86 -2.98 3.30", "Si* -1.93 -1.43 1.55 → -1.98 -1.93 1.88", "O* 1.06 -0.02 1.06 → 1.22 0.03 1.05", "O* 0.02 -1.06 -1.06 → 0.00 -1.17 -0.87", "O* -1.50 -0.04 0.55 → -1.66 0.04 0.40", "O* -3.18 -1.23 2.52 → -3.13 -1.07 2.59", "O* -2.01 -2.45 0.33 → -2.14 -2.59 0.44", "O* 0.04 1.50 -0.55 → 0.09 1.50 -0.44", "Si* -2.03 -4.55 2.99 → -1.98 -4.58 2.89", "Hf -1.98 -1.33 4.48 → -2.06 -1.16 4.57", "Hf 1.32 -1.35 3.05 → 1.38 -1.31 2.98", "Hf -1.98 -4.60 5.97 → -1.98 -4.65 6.11", "O -2.04 -5.78 4.04 → -2.00 -5.57 4.14", "O -1.96 -2.55 6.38 → -1.96 -2.54 6.31", "O 0.10 -1.31 4.90 → 0.05 -1.29 4.79", "O -0.80 -4.54 1.93 → -0.77 -4.75 1.84", "O 1.49 -2.58 1.15 → 1.57 -2.59 1.14", "O -3.21 -4.52 1.89 → -3.21 -4.69 1.87", "O -0.74 2.09 1.86 → -0.73 2.04 1.90", "O -4.13 -4.57 5.64 → -4.06 -4.52 5.61", "Si 1.43 1.94 -1.55 → 1.37 1.89 -1.49", "O 0.06 -4.61 5.58 → 0.03 -4.55 5.57", "O -2.09 0.74 -1.86 → -2.08 0.73 -1.94", "Hf -2.11 -1.39 -1.64 → -2.08 -1.35 -1.53", "O 1.31 -3.41 3.45 → 1.25 -3.40 3.41", "O -1.93 0.79 4.05 → -1.95 0.84 4.10", "O -4.05 -1.33 4.88 → -4.06 -1.35 4.92", "Hf 1.39 2.11 1.64 → 1.36 2.11 1.60", "Hf -2.15 2.15 0.00 → -2.11 2.08 -0.04", "O 1.47 0.72 -2.59 → 1.41 0.70 -2.58", "O 1.30 0.78 3.40 → 1.31 0.78 3.40", "O 2.58 -1.49 -1.15 → 2.62 -1.47 -1.18"]}, "run_times": ["r²SCAN single point, in the DFT code, 2 runs (97 atoms): 11 to 12 s each on 16 vCPUs (AMD EPYC).", "HSE06 single point, in the DFT code, 2 runs (97 atoms): 58 to 59 s each on 16 vCPUs (AMD EPYC).", "RPA+ single point on r²SCAN's orbitals, in the DFT code, 2 runs (97 atoms): 1,707 to 1,778 s each on 32 vCPUs (AMD EPYC).", "RPA+ single point on HSE06's orbitals, in the DFT code, 2 runs (97 atoms): 2,239 to 2,400 s each on 32 vCPUs (AMD EPYC).", "CCSD(T) within RPA+ single point on HSE06's orbitals, in the DFT code, 2 runs (97 atoms): 5,566 to 6,038 s each on 32 vCPUs (AMD EPYC)."]}